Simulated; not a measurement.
{"series": "Loss of a proton from Co(II) with 1 × ethylenediaminetetraacetate, at a net charge of q", "what_changes": "the net charge q, by protons", "about": "These values are gathered from the members' own records, and the series may have further members that aren't given here. A pair of members is compared in the methods that have both. The methods disagree on it if two put it in opposite orders, each by more than any stated margin, and it's otherwise too close to tell if one is within that margin. Signs are counted likewise. A percentage is null where the mean size is within the margin. Agreement between methods doesn't show that they're right.", "quantities": [{"quantity": "pKa, with 12 outer waters", "methods_and_checks": ["Single points in def2-TZVPD and SMD water, with any CCSD(T) in a local approximation (DLPNO) and near its basis limit, on B3LYP-D4's structures and vibrations of the lowest forms that a learned potential proposed, at 25 °C. Any CCSD(T) has ωB97M-V's outer waters. All methods share their arrangements, which scatter by about 6 kJ/mol a solute, so small differences between members may be chance. Against 183 pKa values of complexes and oxoacids that were measured, or follow from measured constants, ωB97M-V's values with 12 outer waters were 1.6 powers of ten off on average (26% of their mean size), with a mean error of −0.3. The other methods' average misses were: PBE0-D3(BJ) 2.2, r²SCAN-D4 2.6, CCSD(T) 2.1 (on 81). Between like-charged cases that differ only in the ion or the ligand, the 1548 changes were off by 55% of their measured mean size, and 90% of the 1221 of a power of ten or more had the right sign. Within one oxidation state, the 563 changes were off by 80% of their measured mean size, and 85% of the 362 of a power of ten or more had the right sign. The check of ωB97M-V, whose marks were 2 powers of ten, 50% and 85%, was missed. "], "members": [{"member": "q = −1", "note": "[Co(C₁₀H₁₃N₂O₈)(H₂O)]⁻ ⇌ [Co(C₁₀H₁₂N₂O₈)(H₂O)]²⁻ + H⁺.", "ωB97M-V": -0.1, "PBE0-D3(BJ)": 1.2, "r²SCAN-D4": -0.8}, {"member": "q = −2", "note": "[Co(C₁₀H₁₂N₂O₈)(H₂O)]²⁻ ⇌ [Co(C₁₀H₁₂N₂O₈)(OH)]³⁻ + H⁺.", "ωB97M-V": 14.5, "PBE0-D3(BJ)": 12.4, "r²SCAN-D4": 12.8}], "agreement": {"margin": 0.5, "all methods": {"on_each_member's_sign": {"agree": 1, "disagree": 1}, "on_each_pair's_order": {"agree": 1, "disagree": 0}}, "PBE0-D3(BJ) against ωB97M-V": {"on_each_member's_sign": {"agree": 1, "disagree": 0, "too_close_to_tell": 1}, "on_each_pair's_order": {"agree": 1, "disagree": 0}, "mean_difference": -0.4, "mean_absolute_difference_as_percent_of_the_mean_size": 23.3, "mean_absolute_difference_in_changes_between_members_as_percent_of_their_mean_size": 23.3}, "r²SCAN-D4 against ωB97M-V": {"on_each_member's_sign": {"agree": 1, "disagree": 0, "too_close_to_tell": 1}, "on_each_pair's_order": {"agree": 1, "disagree": 0}, "mean_difference": -1.2, "mean_absolute_difference_as_percent_of_the_mean_size": 16.4, "mean_absolute_difference_in_changes_between_members_as_percent_of_their_mean_size": 6.8}}}, {"quantity": "pKa, with no outer waters", "methods_and_checks": ["Single points in def2-TZVPD and SMD water, with any CCSD(T) in a local approximation (DLPNO) and near its basis limit, on B3LYP-D4's structures and vibrations of the lowest forms that a learned potential proposed, at 25 °C. Each species' form was chosen by ωB97M-V, allowing for outer waters, and so needn't be its lowest without them, or in another method. Against 184 pKa values of complexes and oxoacids that were measured, or follow from measured constants, ωB97M-V's values with no outer waters were 3.7 powers of ten off on average (61% of their mean size), with a mean error of −1.6. The other methods' average misses were: PBE0-D3(BJ) 3.7, r²SCAN-D4 3.6, LC-ωPBE-D3(BJ) 3.8, CCSD(T) 4.3 (on 98). Between like-charged cases that differ only in the ion or the ligand, the 1583 changes were off by 91% of their measured mean size, and 87% of the 1256 of a power of ten or more had the right sign. Within one oxidation state, the 564 changes were off by 118% of their measured mean size, and 85% of the 363 of a power of ten or more had the right sign. The check of ωB97M-V, whose marks were 2 powers of ten, 50% and 85%, was missed. "], "members": [{"member": "q = −1", "note": "[Co(C₁₀H₁₃N₂O₈)(H₂O)]⁻ ⇌ [Co(C₁₀H₁₂N₂O₈)(H₂O)]²⁻ + H⁺.", "ωB97M-V": 1.5, "PBE0-D3(BJ)": 5.3, "r²SCAN-D4": 2.9, "LC-ωPBE-D3(BJ)": 5.2}, {"member": "q = −2", "note": "[Co(C₁₀H₁₂N₂O₈)(H₂O)]²⁻ ⇌ [Co(C₁₀H₁₂N₂O₈)(OH)]³⁻ + H⁺.", "ωB97M-V": 17.1, "PBE0-D3(BJ)": 19.3, "r²SCAN-D4": 18.2, "LC-ωPBE-D3(BJ)": 18.9}], "agreement": {"margin": 0.5, "all methods": {"on_each_member's_sign": {"agree": 2, "disagree": 0}, "on_each_pair's_order": {"agree": 1, "disagree": 0}}, "PBE0-D3(BJ) against ωB97M-V": {"on_each_member's_sign": {"agree": 2, "disagree": 0}, "on_each_pair's_order": {"agree": 1, "disagree": 0}, "mean_difference": 3.0, "mean_absolute_difference_as_percent_of_the_mean_size": 32.3, "mean_absolute_difference_in_changes_between_members_as_percent_of_their_mean_size": 10.3}, "r²SCAN-D4 against ωB97M-V": {"on_each_member's_sign": {"agree": 2, "disagree": 0}, "on_each_pair's_order": {"agree": 1, "disagree": 0}, "mean_difference": 1.25, "mean_absolute_difference_as_percent_of_the_mean_size": 13.4, "mean_absolute_difference_in_changes_between_members_as_percent_of_their_mean_size": 1.9}, "LC-ωPBE-D3(BJ) against ωB97M-V": {"on_each_member's_sign": {"agree": 2, "disagree": 0}, "on_each_pair's_order": {"agree": 1, "disagree": 0}, "mean_difference": 2.75, "mean_absolute_difference_as_percent_of_the_mean_size": 29.6, "mean_absolute_difference_in_changes_between_members_as_percent_of_their_mean_size": 12.2}}}]}